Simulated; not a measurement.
{"formula": "Ga3AlSe4", "space_group": "P6_3mc", "property": "piezoelectric response", "method": {"name": "r²SCAN+rVV10, from the Berry phases and stresses of strained cells, the Born charges and the vibrations at Γ, at 0 K, with the response to a field in r²SCAN", "program": "dft", "known_error": "In our tests of r²SCAN on three crystals like wurtzite, d₃₃ was 2 to 20% from the measured one, and a soft crystal's coefficients, or those whose electrons' and atoms' parts largely cancel, can be much further off."}, "notes": ["The coefficients are the independent ones of one domain, in Voigt's notation, with x along a and y in the plane of a and b. e is for a held strain, and d for a free crystal. Both change sign in the inverted crystal.", "The remaining notes are on the crystal's structure and ground state.", "The gap in r²SCAN+rVV10 is typically 20 to 30% too narrow, by our tests."], "caution": "Some of these results are doubtful; see the notes after them.", "values": {"largest_longitudinal_e_C_per_m2": 0.07, "largest_longitudinal_d_pC_per_N": 2.2, "largest_shear_d_pC_per_N": 2.0, "size_of_hydrostatic_d_pC_per_N": 1.5, "largest_longitudinal_g_mV_m_per_N": 43.4, "largest_thickness_coupling_k2_percent": 0.3, "largest_shear_thickness_coupling_k2_percent": 0.2, "largest_clamped_film_e31f_C_per_m2": 0.05, "largest_harvesting_figure_GPa": 0.05, "e_C_per_m2": {"e15": 0.0, "e31": 0.03, "e33": -0.07}, "d_pC_per_N": {"d15": -0.1, "d31": 0.4, "d33": -2.2}, "elastic_constants_GPa": {"C11": 103, "C12": 27.8, "C13": 9.9, "C33": 33.1, "C44": 8.9}}, "structure": {"cell": {"a": 3.752, "c": 32.324}, "sites": [["Ga", "2a", 0, 0, 0], ["Ga", "2a", 0, 0, 0.0752], ["Ga", "2b", "1/3", "2/3", 0.2487], ["Al", "2b", "1/3", "2/3", 0.3257], ["Se", "2a", 0, 0, 0.2125], ["Se", "2a", 0, 0, 0.3607], ["Se", "2b", "1/3", "2/3", 0.464], ["Se", "2b", "1/3", "2/3", 0.6109]], "relaxed_in": "r²SCAN+rVV10", "starting_structure": "a calculated one, made by putting other elements into a structure from the Materials Project or the Crystallography Open Database and relaxing it with the learned potential PET-OMat"}, "ground_state": {"method": "r²SCAN+rVV10", "program": "dft", "energy_above_hull_meV_per_atom": 17, "magnetic_order": "none"}, "notes_on_the_results": {"notes": ["The longitudinal e is largest in size along c, at −0.07 C/m². Of that, −0.02 comes from the electrons with the atoms held, and −0.05 from the atoms' shifts.", "A plate's most nearly longitudinal thickness vibration has a coupling k² of up to 0.3%, with the plate's normal along c. Along it, the static permittivity with the cell held is 5.8, and the stiffness against stretching is 33 GPa. A shear thickness vibration's k² is up to 0.2%, with the normal along any direction 30° from c. Its motion is along (x, y, z) = (−0.60, 0.00, 0.80) if the normal lies between x and z, with an e of 0.05 C/m² in size and a stiffness at zero field of 21.1 GPa. The static permittivity along that normal is 6.8.", "In a film that its substrate holds in the plane, the transverse coefficient e₃₁,f, which is the charge on its faces for a stretch in the plane, is up to 0.05 C/m² in size, with the film's normal along c. The harvesting figure e₃₁,f²/ε is under 0.1 GPa.", "In size, the largest longitudinal d is 2.2 pC/N, along c. The largest voltage coefficient g of a plate with electrodes on its faces, which is d over the free crystal's permittivity, both along its normal, is 43.4 mV m/N, along c. The largest shear coefficient of any cut is 2.0 pC/N in size, with the field along any direction 36° from c, and the shear in a plane that contains the field. The hydrostatic coefficient, which is the polarisation that an equal pressure on all sides gives, is 1.5 pC/N in size. For a field along the polar axis, in whichever sense gives the larger result, the least of the three principal strain coefficients is −0.4 pC/N. That is no further from zero than its error of 0.8 pC/N, so its sign isn't settled.", "No total e here reaches 0.1 C/m², and two programs' values can differ by 0.02 C/m², so e and the figures that follow from it are rough.", "The lowest vibration at Γ, at 13 cm⁻¹, is too near zero to tell whether the crystal would distort."]}, "run_times": {"this_property": ["r²SCAN+rVV10 finite-difference Γ-point phonons with their ground state (16 atoms, 49 k-points): 7.2 min on 4 vCPUs (Intel Xeon Platinum 8488C).", "r²SCAN DFPT permittivity and Born charges with their ground state (16 atoms, 49 k-points, 200-point k-mesh for the density and further k-points of its own for the field's response): 48 s on 16 vCPUs (AMD EPYC).", "r²SCAN+rVV10 single point with Berry-phase polarisation, 3 runs (16 atoms, 81 k-points): 82 s to 3.5 min each on 4 vCPUs (Intel Xeon), summing to 6.3 min.", "r²SCAN+rVV10 single point with Berry-phase polarisation, 2 runs (16 atoms, 81 k-points): 64 s to 1.7 min each on 16 vCPUs (AMD EPYC).", "Together these used 1.9 vCPU-hours."]}}